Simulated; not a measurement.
{"material": "amorphous As₃₃Se₅₃S₁₄", "nominal_atomic_percent": {"As": 33.0, "S": 14.0, "Se": 53.0}, "how_its_cells_were_made": "A learned potential (a NEP) cooled 6 melts of about 100 atoms (starting temperature 1200 K) at 0.7 K/ps, under 0.3 GPa, and another, PET-MAD, annealed them. VASP, in r²SCAN+rVV10 without spin, then relaxed each glass's atoms and volume at 0 K. The melts were cooled under a load, which was chosen to bring six trial glasses near their measured densities. So fast a quench leaves more disorder than a real glass has, and the composition may really crystallise or unmix.", "cells": 6, "density": {"method": "The volume that VASP's r²SCAN+rVV10 gave after the learned potential's quench.", "known_error": "It was about 4% under the measured density in 32 chalcogenide glasses and films.", "g_per_cm3": 4.15}, "thermal_conductivity": {"method": "Calculated by the harmonic theory of Allen and Feldman, in r²SCAN+rVV10 without spin, by our plane-wave PAW DFT code. That relaxed each cell's atoms again at its volume, to 0.003 eV/Å, and found its force constants by perturbation theory, at 300 eV and Γ. They were interpolated to 4×4×4 wavevectors, with the long-ranged forces of the Born charges. A mode's diffusivity sums its couplings to the others by the heat flux, and we gave that sum's delta function a Gaussian's standard deviation of 0.39 to 0.42 meV, which is four spacings of the lower half of the modes. The modes have Bose–Einstein statistics, and the structure is frozen at every temperature. Anharmonicity, the long free paths of sound waves, any electrons' heat and a film's interfaces are left out.", "known_error": "It usually reads low, and it failed its check on changes. For about 35 chalcogenide glasses and films at room temperature, it gave a median of about 0.75 of the measured value, and 0.6 to 1.15 for eight in ten. Most bulk selenides read about 0.7, as did Ge₂Sb₂Te₅, the best-measured film, while one laboratory's films and two Te-rich glasses mostly read high. It followed the changes among bulk Ge–Ga–Se glasses, but among like tellurides it did worse than assuming none. Other temperatures are unchecked, and many such glasses soften or crystallise below 600 K.", "numerical_tests": "In tests on about ten chalcogenide cells, another k-point moved the value at 300 K by up to 4%, and the recommended 500 eV by about 1% at most. Leaving out the Born charges' forces lowered it by 2 to 6%. VASP's force constants, with our own sum, gave 7% more in one cell. Twice the atoms moved GeSe₂'s by −1 ± 3%.", "cautions": ["Some of these results are doubtful; see the notes after them."], "at_300_k_w_per_m_k": 0.15, "its_standard_error_over_the_cells": 0.003, "by_cell_at_300_k_w_per_m_k": {"1": 0.145, "2": 0.14, "3": 0.156, "4": 0.148, "5": 0.155, "6": 0.157}, "thermal_diffusivity_at_300_k_mm2_per_s": 0.11, "by_temperature_w_per_m_k": {"100 K": 0.136, "150 K": 0.144, "200 K": 0.147, "250 K": 0.149, "300 K": 0.15, "400 K": 0.151, "500 K": 0.152, "600 K": 0.152}, "notes_on_the_results": {"cautions": ["In cells 1, 3 and 5, some interpolated modes away from Γ are imaginary, and are left out."]}}, "minimum_thermal_conductivity": {"method": "Cahill and Pohl's formula, for comparison, with the speeds of sound from Voigt's averages of VASP's r²SCAN+rVV10 elastic constants. For those a learned potential proposed how the ions follow a strain.", "known_error": "It reads high. For about 35 chalcogenides, the value at 300 K was a median 1.3 times the measured one, and 1.1 to 2.1 for eight in ten. Such cells' Young's moduli average about 14% under the measured ones, so the speeds are probably a little low.", "longitudinal_and_transverse_speeds_km_per_s": [2.15, 1.11], "at_300_k_w_per_m_k": 0.26, "at_high_temperature_w_per_m_k": 0.26}, "thermodynamics": {"method": "Our harmonic sums over the same r²SCAN+rVV10 modes of our DFT code, at constant volume.", "known_error": "They weren't checked against measurements. They leave out anharmonicity, expansion, the glass transition and the configurational entropy.", "heat_capacity_j_per_g_k": {"100 K": 0.237, "150 K": 0.284, "200 K": 0.309, "250 K": 0.322, "300 K": 0.33, "400 K": 0.339, "500 K": 0.343, "600 K": 0.345}, "vibrational_entropy_at_300_k_j_per_k_and_mole_of_atoms": 40.9, "zero_point_energy_mev_per_atom": 28.2}, "vibrations": {"method": "Our sums over the same harmonic r²SCAN+rVV10 modes and Allen–Feldman diffusivities of our DFT code, with the cells pooled. A participation ratio is 1 where all atoms share a mode's energy equally.", "known_error": "They weren't checked against measurements. In four cells of various glasses, VASP's wavenumbers agreed within about 5 cm⁻¹ (root mean square). So small a cell describes the lowest band poorly, and overstates a localised mode's participation ratio.", "columns": ["per cent of the modes", "their mean diffusivity in mm²/s", "per cent of the conductivity at 300 K", "their mean participation ratio at Γ", "per cent of the infrared intensity at Γ, by the Born charges of every cell"], "by_wavenumber_per_cm": {"0 to 50": [17.8, 0.289, 49.7, 0.46, 1.3], "50 to 100": [23.5, 0.144, 32.4, 0.43, 4.7], "100 to 150": [16.1, 0.061, 9.2, 0.28, 6.0], "150 to 200": [5.3, 0.014, 0.7, 0.08, 10.2], "200 to 250": [16.7, 0.037, 5.5, 0.18, 41.7], "250 to 300": [12.0, 0.019, 1.9, 0.13, 12.8], "300 to 350": [4.7, 0.011, 0.4, 0.04, 16.7], "350 to 400": [3.7, 0.006, 0.2, 0.03, 6.1], "450 to 500": [0.2, 0.0, 0.0, 0.02, 0.6]}}, "dielectric_response": {"method": "Perturbation theory in r²SCAN+rVV10 by our DFT code, on one shifted k-point, with the ions' part from the harmonic modes at Γ. One soft mode can dominate that part in a cell, so these are medians over every cell.", "known_error": "These weren't checked against measurements, and defect levels in a quenched cell's gap can inflate them. In 99 chalcogenide cells the electronic constant was a median 6% above that of a method in VASP, and the static one 9%. In cell 6, the program warned that the k-points may be too few for this response.", "electronic_dielectric_constant": 7.73, "static_dielectric_constant": 11.0, "mean_born_charges_e": {"As": 1.84, "S": -1.2, "Se": -0.84}}, "run_times": ["r²SCAN+rVV10 relaxation, perturbation theory with a field and Allen–Feldman sums in our DFT code, 6 runs (98 to 102 atoms): 832 to 1,550 s each on 16 vCPUs (AMD EPYC)."]}